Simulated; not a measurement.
{"formula": "CuCo2(PO4)2", "space_group": "P-1", "property": "infrared spectrum", "method": {"name": "r²SCAN+U (U = 2.3 eV on Co), from the harmonic vibrations at Γ and the Born charges, with those charges from Berry phases, and with the electronic permittivity in HSE06", "program": "dft", "known_error": "In our tests of r²SCAN on 200 measured infrared and Raman lines of 41 crystals, half of the frequencies were within 1.6% and nine in ten within 7%, soft ones worst, but no intensity was compared with a measurement; none of those tests was on a magnet."}, "notes": ["In our tests HSE06's electronic permittivity was 5% below the measured one in MnO, and 7 to 25% below PBEsol+U's in four oxides.", "By symmetry, the optical modes are 18Ag, seen in Raman spectra alone; and 18Au, seen in infrared spectra alone.", "Only a few kinds of bond are examined in naming a mode's motion, so it may also stretch others.", "The lines are at their harmonic, transverse frequencies. Stability away from Γ wasn't calculated. Intensities are areas, averaged over directions and for a mole of the formula as it's written. A relative one has the largest as 100, and is null where symmetry forbids the line. Only the main shares of the kinetic energy are given.", "The remaining notes are on the crystal's structure and ground state.", "r²SCAN+U can choose the wrong magnetic order, or give one to a crystal that really has none."], "caution": "Some of these results are doubtful; see the notes after them.", "structure": {"cell": {"a": 4.819, "b": 5.241, "c": 6.482, "alpha": 72.38, "beta": 86.6, "gamma": 68.45}, "sites": [["Cu", "1a", 0, 0, 0], ["Co", "2i", 0.289, 0.2486, 0.3171], ["P", "2i", 0.3608, 0.3522, 0.782], ["O", "2i", 0.1546, 0.6584, 0.6684], ["O", "2i", 0.2361, 0.2242, -0.0022], ["O", "2i", 0.3281, 0.6442, 0.1687], ["O", "2i", 0.3969, 0.1552, 0.638]], "relaxed_in": "r²SCAN+U (U = 2.3 eV on Co)", "starting_structure": "a calculated one from the Open Quantum Materials Database"}, "values": {"infrared_active_lines": 18, "strongest_line_cm-1": 963, "its_intensity_km_per_mol": 1890, "total_intensity_km_per_mol": 8398, "highest_polar_longitudinal_frequency_cm-1": 1169, "lines": [{"frequency_cm-1": 118, "symmetry": "Ag", "relative_intensity": null, "raman_active": true, "kinetic_energy": "Co 45%, O 44%"}, {"frequency_cm-1": 125, "symmetry": "Au", "relative_intensity": 0, "raman_active": false, "kinetic_energy": "Cu 72%, O 16%"}, {"frequency_cm-1": 139, "symmetry": "Ag", "relative_intensity": null, "raman_active": true, "kinetic_energy": "Co 80%"}, {"frequency_cm-1": 180, "symmetry": "Au", "relative_intensity": 3, "raman_active": false, "kinetic_energy": "O 59%, Cu 25%, Co 15%"}, {"frequency_cm-1": 188, "symmetry": "Ag", "relative_intensity": null, "raman_active": true, "kinetic_energy": "Co 46%, O 40%"}, {"frequency_cm-1": 193, "symmetry": "Ag", "relative_intensity": null, "raman_active": true, "kinetic_energy": "O 66%, Co 25%"}, {"frequency_cm-1": 202, "symmetry": "Au", "relative_intensity": 3, "raman_active": false, "kinetic_energy": "Co 47%, Cu 34%"}, {"frequency_cm-1": 210, "symmetry": "Ag", "relative_intensity": null, "raman_active": true, "kinetic_energy": "O 68%, Co 28%", "motion": "turns PO₄ groups"}, {"frequency_cm-1": 213, "symmetry": "Au", "relative_intensity": 8, "raman_active": false, "kinetic_energy": "Co 47%, O 36%"}, {"frequency_cm-1": 251, "symmetry": "Au", "relative_intensity": 17, "raman_active": false, "kinetic_energy": "O 50%, Co 40%"}, {"frequency_cm-1": 256, "symmetry": "Au", "relative_intensity": 11, "raman_active": false, "kinetic_energy": "O 54%, Cu 36%"}, {"frequency_cm-1": 264, "symmetry": "Ag", "relative_intensity": null, "raman_active": true, "kinetic_energy": "O 56%, P 28%, Co 16%", "motion": "shifts PO₄ groups"}, {"frequency_cm-1": 271, "symmetry": "Ag", "relative_intensity": null, "raman_active": true, "kinetic_energy": "O 63%, Co 26%"}, {"frequency_cm-1": 277, "symmetry": "Au", "relative_intensity": 10, "raman_active": false, "kinetic_energy": "O 65%, Co 17%"}, {"frequency_cm-1": 325, "symmetry": "Ag", "relative_intensity": null, "raman_active": true, "kinetic_energy": "O 66%, Co 17%, P 17%", "motion": "stretches Co–O"}, {"frequency_cm-1": 363, "symmetry": "Au", "relative_intensity": 16, "raman_active": false, "kinetic_energy": "O 62%, Co 16%", "motion": "stretches Co–O"}, {"frequency_cm-1": 400, "symmetry": "Au", "relative_intensity": 6, "raman_active": false, "kinetic_energy": "O 55%, Cu 26%"}, {"frequency_cm-1": 406, "symmetry": "Au", "relative_intensity": 5, "raman_active": false, "kinetic_energy": "O 93%", "motion": "bends PO₄ groups"}, {"frequency_cm-1": 421, "symmetry": "Ag", "relative_intensity": null, "raman_active": true, "kinetic_energy": "O 76%", "motion": "turns PO₄ groups"}, {"frequency_cm-1": 425, "symmetry": "Ag", "relative_intensity": null, "raman_active": true, "kinetic_energy": "O 94%", "motion": "bends PO₄ groups"}, {"frequency_cm-1": 479, "symmetry": "Ag", "relative_intensity": null, "raman_active": true, "kinetic_energy": "O 96%", "motion": "bends PO₄ groups"}, {"frequency_cm-1": 523, "symmetry": "Au", "relative_intensity": 6, "raman_active": false, "kinetic_energy": "O 79%, P 19%", "motion": "bends PO₄ groups"}, {"frequency_cm-1": 553, "symmetry": "Au", "relative_intensity": 17, "raman_active": false, "kinetic_energy": "O 76%, P 19%", "motion": "bends PO₄ groups"}, {"frequency_cm-1": 563, "symmetry": "Ag", "relative_intensity": null, "raman_active": true, "kinetic_energy": "O 75%, P 24%", "motion": "bends PO₄ groups"}, {"frequency_cm-1": 609, "symmetry": "Ag", "relative_intensity": null, "raman_active": true, "kinetic_energy": "O 80%, P 19%", "motion": "bends PO₄ groups"}, {"frequency_cm-1": 611, "symmetry": "Au", "relative_intensity": 30, "raman_active": false, "kinetic_energy": "O 79%, P 19%", "motion": "bends PO₄ groups"}, {"frequency_cm-1": 622, "symmetry": "Au", "relative_intensity": 18, "raman_active": false, "kinetic_energy": "O 80%", "motion": "bends PO₄ groups"}, {"frequency_cm-1": 623, "symmetry": "Ag", "relative_intensity": null, "raman_active": true, "kinetic_energy": "O 85%", "motion": "bends PO₄ groups"}, {"frequency_cm-1": 935, "symmetry": "Au", "relative_intensity": 19, "raman_active": false, "kinetic_energy": "O 93%", "motion": "stretches P–O"}, {"frequency_cm-1": 937, "symmetry": "Ag", "relative_intensity": null, "raman_active": true, "kinetic_energy": "O 88%", "motion": "stretches P–O"}, {"frequency_cm-1": 963, "symmetry": "Au", "relative_intensity": 100, "raman_active": false, "kinetic_energy": "O 61%, P 39%", "motion": "stretches P–O antisymmetrically"}, {"frequency_cm-1": 973, "symmetry": "Ag", "relative_intensity": null, "raman_active": true, "kinetic_energy": "O 68%, P 32%", "motion": "stretches P–O antisymmetrically"}, {"frequency_cm-1": 981, "symmetry": "Au", "relative_intensity": 95, "raman_active": false, "kinetic_energy": "O 66%, P 34%", "motion": "stretches P–O antisymmetrically"}, {"frequency_cm-1": 1020, "symmetry": "Ag", "relative_intensity": null, "raman_active": true, "kinetic_energy": "O 62%, P 38%", "motion": "stretches P–O antisymmetrically"}, {"frequency_cm-1": 1087, "symmetry": "Ag", "relative_intensity": null, "raman_active": true, "kinetic_energy": "O 58%, P 42%", "motion": "stretches P–O antisymmetrically"}, {"frequency_cm-1": 1088, "symmetry": "Au", "relative_intensity": 79, "raman_active": false, "kinetic_energy": "O 59%, P 41%", "motion": "stretches P–O antisymmetrically"}]}, "ground_state": {"method": "r²SCAN+U", "program": "dft", "energy_above_hull_meV_per_atom": 0, "magnetic_order": "antiferromagnetic", "kind_of_order_is_decided_in_this_method": false}, "notes_on_the_results": {"notes": ["The second strongest line, at 981 cm⁻¹, is 95% as strong as the strongest, so a small error could make them change places.", "The Born charges, as means over directions and each element's atoms, are 1.94 for Cu, 2.35 for Co, 3.67 for P and −1.75 for O. A line's dipole needn't follow from the mean Born charges, since their principal values run from 1.10 to 2.52 for Cu and from −2.76 to −0.97 for O.", "The remaining notes are on the crystal's structure and ground state.", "The magnetic order is undecided, since the lowest states are too close to rank with confidence.", "The crystal has moments on Cu, which has no U, and in our tests on such compounds the gap in r²SCAN+U was typically a third of HSE06's."]}, "run_times": {"this_property": ["r²SCAN+U finite-difference Γ-point phonons with their ground state (26 atoms, 60 k-points, spin-polarised): 17 min on 16 vCPUs (AMD EPYC).", "r²SCAN+U single point with Berry-phase polarisation, 40 runs (26 atoms, 108 k-points, spin-polarised): 12 to 78 s each on 16 vCPUs (AMD EPYC), summing to 39 min.", "HSE06 single point (26 atoms, 18 k-points, spin-polarised): 7.1 min on 16 vCPUs (AMD EPYC).", "HSE06 DFPT permittivity and Born charges with their ground state (26 atoms, 18 k-points, further k-points of its own for the field's response, spin-polarised): 6.6 min on 32 vCPUs (Intel Xeon).", "Together these used 20 vCPU-hours."]}}